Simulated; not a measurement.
{"molecule": "ZrCl4(thf)", "what": "How tetrachloro(tetrahydrofuran)zirconium ionises, takes up an electron and breaks into ions, in the gas", "formula": "C4H8Cl4OZr", "ligands": {"thf": "tetrahydrofuran"}, "about": "Each species is calculated as one molecule in vacuum, in its lowest form found. Molecules are chosen to fill series, and some have never been made.", "series": ["The ions of MCl4(thf), in the gas", "The ions of ZrCl4L (L neutral), in the gas", "Ions by the loss of Cl from MCl4(thf), in the gas", "Ions by the loss of Cl from ZrCl4L (L neutral), in the gas", "Ions by the loss of thf from MCl4(thf), in the gas", "Ions by the loss of L from ZrCl4L (L neutral), in the gas"], "method": {"program": "PySCF 2.15.1, with density fitting. Our own code converges most of its orbitals, by direct minimisation, moves the atoms, and does some of its sums in a faster order.", "structures": "Relaxed in ωB97X-D3(BJ) and def2-TZVP (def2-SVP on C and H past 12 atoms), with core potentials beyond Kr, and with diffuse s and p functions for an anion. Differences of its forces gave the harmonic vibrations. Hirshfeld's charges and spins rest on spherical, spin-restricted Hartree–Fock atoms in their ground configurations, with fractional fillings.", "search": "A neutral's shapes, conformers and spins were searched with the learned potential OrbMol-v2, and then with DFT. Each ion was relaxed in its likely spins, first in def2-SVP, from the neutral's structure, from forms that the potential proposed and, with up to 8 atoms, from stretched and bent ones. It's the lowest form that any start reached, even if its bonds changed. Other isomers weren't searched for, and may lie lower.", "energies": "Differences of single points on those structures, with all electrons and scalar relativity (X2C), in x2c-TZVPPall with diffuse s, p and d functions (on H, x2c-TZVPall with a diffuse s). Each electronic state is the lowest found in ωB97X-D3(BJ), and the other methods start from it. Open shells are unrestricted, and so is a singlet where that was found to lower it. The main method is ωB97M-V, whose VV10 term is added after convergence, and B2GP-PLYP is a double hybrid. Each species has the spin that is lowest in ωB97M-V, unless all three other functionals put another lower. PBE0, and r²SCAN more so, tend to spread a hole or an extra electron too widely, which makes such ions too stable. An anion counts only if it holds its electron, in ωB97M-V and at its own structure, since the energy of one that doesn't depends on the basis.", "shared_terms": "Every method's value includes the same spin–orbit shift, from two-component X2C with Boettger's screening, in a split-valence basis, with 30% exact and 70% non-collinear Slater exchange, whose spin part is scaled where a transition metal's spin would otherwise change. In tests that scaling itself lowered a state by up to 0.14 eV (2% of an ionisation energy), and which states had it isn't recorded. The shift can also miss much of a degenerate level's lowering, which matters most in small radicals of heavy metals. Adiabatic values and thresholds are for 0 K, with the same unscaled zero-point energies. Vertical ones have none. An affinity is positive where the anion lies below the neutral.", "neutrals_whose_search_was_refined_in_PBE0-D3(BJ)_in_dft": ["ZrCl4(thf)", "ZrCl4", "THF"]}, "checks_against_measurements": ["On 24 measured vertical ionisation energies of transition metals' compounds (d⁰ and d¹⁰ halides and oxides, metallocenes and two carbonyls), ωB97M-V is off by a mean of 0.22 eV (2.3%), which passes the limit of 5% that was set beforehand, as do its trends. It had no case like this one, so this counts as unchecked.", "On 23 measured adiabatic ionisation energies of transition metals' compounds (small oxides, carbonyls, Cp compounds and three monofluorides), ωB97M-V is off by a mean of 0.22 eV (2.9%), which passes the limit of 5% that was set beforehand, as do its trends. It had no case like this one, so this counts as unchecked.", "On 36 measured adiabatic electron affinities of transition metals' compounds (mostly oxides and carbonyls, with only two halides), ωB97M-V is off by a mean of 0.20 eV (9.8%), which passes the limit of 12% that was set beforehand, as do its trends. It had no case like this one, so this counts as unchecked.", "On 14 measured vertical detachment energies (two thirds of them of metal halides' closed-shell anions), ωB97M-V is off by a mean of 0.13 eV (2.7%), but that is too few to judge. It gave no value for 1 more. Its mean signed error is -2.0%, and its largest is 0.22 eV. Its differences between related molecules are 17% off, and 5 of the 5 that are clearly not zero have the right sign. The other methods' mean errors are PBE0-D3(BJ) 11.1% on 14, r²SCAN-D4 15.0% on 14, B2GP-PLYP-D3(BJ) 5.4% on 14, CCSD(T) 1.2% on 14.", "On 16 measured thresholds of dissociative ionisation (of halomethanes, three hydrides and three carbonyls), ωB97M-V is off by a mean of 0.25 eV (2.1%), which passes the limit of 3% that was set beforehand, as do its trends. It had no case like this one, so this counts as unchecked.", "Vertical affinities and the other thresholds have no check of their own."], "check_of_the_search": "120 of these molecules, of up to 25 atoms, were drawn at random and calculated again from other starts, with twice the search. Of 63 main-group ones, 59 kept their ionisation energies and adiabatic affinity within 0.05 eV (about 0.5% of an ionisation energy), and in 1 a value changed by over 0.2 eV or only one search found the ion. Of 57 with a transition metal, 54 kept their ionisation energies and adiabatic affinity within 0.05 eV (about 0.5% of an ionisation energy), and in none a value changed by over 0.2 eV or only one search found the ion.", "check_in_a_second_code": "Psi4 1.11 repeated ωB97M-V's single points for 56 small molecules drawn at random, from its own first guess and with no search for the electronic state. Of 99 adiabatic ionisation energies and affinities, 88 agree within 0.02 eV (about 0.2% of an ionisation energy, or 1% of an affinity), and 9 differ by over 0.1 eV. In 8 of those Psi4's total energies are the higher, as they would be if it stopped in a higher state. The median difference is 0.3 meV. ", "doubts": ["Some of these results are doubtful; see the notes after them."], "ionisation": {"vertical_ionisation_energy": {"eV": {"ωB97M-V": 10.84, "PBE0-D3(BJ)": 10.26, "r²SCAN-D4": 9.85, "B2GP-PLYP-D3(BJ)": 10.78}, "agreement": "They agree on its sign, and span 0.99 eV (9% of ωB97M-V's).", "of_which_eV": {"spin–orbit": -0.02}}, "adiabatic_ionisation_energy": {"eV": {"ωB97M-V": 9.65, "PBE0-D3(BJ)": 9.44, "r²SCAN-D4": 9.4, "B2GP-PLYP-D3(BJ)": 9.6}, "agreement": "They agree on its sign, and span 0.25 eV (3% of ωB97M-V's).", "of_which_eV": {"zero-point": -0.01, "spin–orbit": 0.0}}, "the_ion's_relaxation_from_the_neutral's_structure_in_ωB97M-V_eV": -1.19, "the_orbital_that_is_emptied_in_ωB97M-V": {"percent_on": {"Cl 3p": 98}, "rms_radius_Å": 2.2, "without_that_electron_it_is_a": "doublet"}}, "attachment": {"vertical_electron_affinity": {"eV": {"ωB97M-V": 0.76, "PBE0-D3(BJ)": 0.7, "r²SCAN-D4": 0.6, "B2GP-PLYP-D3(BJ)": 0.58}, "agreement": "They agree on its sign, and span 0.18 eV (24% of ωB97M-V's).", "of_which_eV": {"spin–orbit": 0.0}}, "adiabatic_electron_affinity": {"eV": {"ωB97M-V": 1.26, "PBE0-D3(BJ)": 1.12, "r²SCAN-D4": 1.02, "B2GP-PLYP-D3(BJ)": 1.04}, "agreement": "They agree on its sign, and span 0.24 eV (19% of ωB97M-V's).", "of_which_eV": {"zero-point": 0.04, "spin–orbit": 0.0}}, "anion's_vertical_detachment_energy": {"eV": {"ωB97M-V": 1.62, "PBE0-D3(BJ)": 1.51, "r²SCAN-D4": 1.35, "B2GP-PLYP-D3(BJ)": 1.41}, "agreement": "They agree on its sign, and span 0.27 eV (17% of ωB97M-V's).", "of_which_eV": {"spin–orbit": 0.0}}, "the_ion's_relaxation_from_the_neutral's_structure_in_ωB97M-V_eV": -0.47, "the_extra_electron's_orbital_in_the_relaxed_anion_in_ωB97M-V": {"percent_on": {"Zr 4d": 74, "Cl 3p": 16, "beyond the free atoms' filled and partly filled shells": 11}, "rms_radius_Å": 1.6, "without_that_electron_it_is_a": "singlet"}}, "breaking": {"a_threshold_is": "The least energy that an electron has to bring, for two parts at rest in their lowest forms. An ion can appear later than that, since no barrier or rate of breaking is calculated, and attachment happens only at the molecule's resonances, which aren't calculated either. A negative threshold means that the step gives out energy. To break a bond into neutrals or an ion pair, an electron usually has to excite the molecule first, which can take several eV more than the energy given. Only the breaks that are listed were calculated, and another, such as one within a ligand or the loss of H2 or HX, may need less.", "breaks": [{"parts": [{"species": "ZrCl3(thf)", "name": "trichloro(tetrahydrofuran)zirconium", "spins": {"ZrCl3(thf)": "doublet", "ZrCl3(thf)⁺": "singlet", "ZrCl3(thf)⁻": "singlet"}, "in_ωB97M-V_eV": {"adiabatic ionisation energy": 5.8, "adiabatic electron affinity": 0.7}}, {"species": "Cl", "name": "chlorine atom", "spins": {"Cl": "doublet", "Cl⁺": "triplet", "Cl⁻": "singlet"}, "in_ωB97M-V_eV": {"adiabatic ionisation energy": 12.99, "adiabatic electron affinity": 3.59}}], "thresholds": [{"bond dissociation energy at 0 K": "ZrCl4(thf) → ZrCl3(thf) + Cl", "eV": {"ωB97M-V": 4.72, "PBE0-D3(BJ)": 4.7, "r²SCAN-D4": 4.8, "B2GP-PLYP-D3(BJ)": 4.82}, "agreement": "They agree on its sign, and span 0.12 eV (3% of ωB97M-V's).", "of_which_eV": {"zero-point": -0.06, "spin–orbit": -0.04}}, {"dissociative ionisation": "e⁻ + ZrCl4(thf) → ZrCl3(thf)⁺ + Cl + 2 e⁻", "eV": {"ωB97M-V": 10.52, "PBE0-D3(BJ)": 10.42, "r²SCAN-D4": 10.47, "B2GP-PLYP-D3(BJ)": 10.47}, "agreement": "They agree on its sign, and span 0.10 eV (1% of ωB97M-V's).", "of_which_eV": {"zero-point": -0.05, "spin–orbit": -0.04}, "dissociation_energy_of_ZrCl4(thf)⁺_into_these_in_ωB97M-V_eV": 0.87}, {"dissociative ionisation": "e⁻ + ZrCl4(thf) → ZrCl3(thf) + Cl⁺ + 2 e⁻", "eV": {"ωB97M-V": 17.7, "PBE0-D3(BJ)": 17.67, "r²SCAN-D4": 17.83, "B2GP-PLYP-D3(BJ)": 17.71}, "agreement": "They agree on its sign, and span 0.16 eV (1% of ωB97M-V's).", "of_which_eV": {"zero-point": -0.06, "spin–orbit": -0.01}, "dissociation_energy_of_ZrCl4(thf)⁺_into_these_in_ωB97M-V_eV": 8.05}, {"dissociative attachment": "e⁻ + ZrCl4(thf) → ZrCl3(thf)⁻ + Cl", "eV": {"ωB97M-V": 4.02, "PBE0-D3(BJ)": 4.12, "r²SCAN-D4": 4.17, "B2GP-PLYP-D3(BJ)": 4.23}, "agreement": "They agree on its sign, and span 0.21 eV (5% of ωB97M-V's).", "of_which_eV": {"zero-point": -0.08, "spin–orbit": -0.04}, "dissociation_energy_of_ZrCl4(thf)⁻_into_these_in_ωB97M-V_eV": 5.29}, {"dissociative attachment": "e⁻ + ZrCl4(thf) → ZrCl3(thf) + Cl⁻", "eV": {"ωB97M-V": 1.13, "PBE0-D3(BJ)": 1.18, "r²SCAN-D4": 1.23, "B2GP-PLYP-D3(BJ)": 1.31}, "agreement": "They agree on its sign, and span 0.18 eV (16% of ωB97M-V's).", "of_which_eV": {"zero-point": -0.06, "spin–orbit": 0.0}, "dissociation_energy_of_ZrCl4(thf)⁻_into_these_in_ωB97M-V_eV": 2.4}, {"ion pair": "e⁻ + ZrCl4(thf) → ZrCl3(thf)⁺ + Cl⁻ + e⁻", "eV": {"ωB97M-V": 6.93, "PBE0-D3(BJ)": 6.9, "r²SCAN-D4": 6.9, "B2GP-PLYP-D3(BJ)": 6.96}, "agreement": "They agree on its sign, and span 0.06 eV (1% of ωB97M-V's).", "of_which_eV": {"zero-point": -0.05, "spin–orbit": 0.0}}]}, {"parts": [{"species": "ZrCl4", "name": "zirconium tetrachloride", "spins": {"ZrCl4": "singlet", "ZrCl4⁺": "doublet", "ZrCl4⁻": "doublet"}, "in_ωB97M-V_eV": {"adiabatic ionisation energy": 11.3, "adiabatic electron affinity": 1.69}}, {"species": "THF", "name": "tetrahydrofuran", "spins": {"THF": "singlet", "THF⁺": "doublet"}, "in_ωB97M-V_eV": {"adiabatic ionisation energy": 9.22}, "notes": ["No form of THF⁻ was found that holds its electron and lies less than 1 eV above THF, in ωB97X-D3(BJ) and without zero-point energy."]}], "thresholds": [{"bond dissociation energy at 0 K": "ZrCl4(thf) → ZrCl4 + THF", "eV": {"ωB97M-V": 0.98, "PBE0-D3(BJ)": 0.88, "r²SCAN-D4": 0.89, "B2GP-PLYP-D3(BJ)": 1.03}, "agreement": "They agree on its sign, and span 0.15 eV (15% of ωB97M-V's).", "of_which_eV": {"zero-point": -0.07, "spin–orbit": 0.0}}, {"dissociative ionisation": "e⁻ + ZrCl4(thf) → ZrCl4⁺ + THF + 2 e⁻", "eV": {"ωB97M-V": 12.27, "PBE0-D3(BJ)": 11.99, "r²SCAN-D4": 11.97, "B2GP-PLYP-D3(BJ)": 12.33}, "agreement": "They agree on its sign, and span 0.36 eV (3% of ωB97M-V's).", "of_which_eV": {"zero-point": -0.07, "spin–orbit": 0.0}, "dissociation_energy_of_ZrCl4(thf)⁺_into_these_in_ωB97M-V_eV": 2.62}, {"dissociative ionisation": "e⁻ + ZrCl4(thf) → ZrCl4 + THF⁺ + 2 e⁻", "eV": {"ωB97M-V": 10.2, "PBE0-D3(BJ)": 9.93, "r²SCAN-D4": 9.81, "B2GP-PLYP-D3(BJ)": 10.36}, "agreement": "They agree on its sign, and span 0.55 eV (5% of ωB97M-V's).", "of_which_eV": {"zero-point": -0.16, "spin–orbit": 0.0}, "dissociation_energy_of_ZrCl4(thf)⁺_into_these_in_ωB97M-V_eV": 0.55}, {"dissociative attachment": "e⁻ + ZrCl4(thf) → ZrCl4⁻ + THF", "eV": {"ωB97M-V": -0.71, "PBE0-D3(BJ)": -0.7, "r²SCAN-D4": -0.62, "B2GP-PLYP-D3(BJ)": -0.49}, "agreement": "They agree on its sign, and span 0.22 eV (31% of ωB97M-V's).", "of_which_eV": {"zero-point": -0.09, "spin–orbit": 0.0}, "dissociation_energy_of_ZrCl4(thf)⁻_into_these_in_ωB97M-V_eV": 0.55}, {"ion pair": "e⁻ + ZrCl4(thf) → ZrCl4⁻ + THF⁺ + e⁻", "eV": {"ωB97M-V": 8.51, "PBE0-D3(BJ)": 8.35, "r²SCAN-D4": 8.3, "B2GP-PLYP-D3(BJ)": 8.83}, "agreement": "They agree on its sign, and span 0.53 eV (6% of ωB97M-V's).", "of_which_eV": {"zero-point": -0.19, "spin–orbit": 0.0}}]}], "notes": ["In ωB97M-V the lowest dissociative ionisation here is e⁻ + ZrCl4(thf) → ZrCl4 + THF⁺ + 2 e⁻, at 10.20 eV. It's the lowest in the other methods too.", "In ωB97M-V the lowest dissociative attachment here is e⁻ + ZrCl4(thf) → ZrCl4⁻ + THF, at -0.71 eV. It's the lowest in the other methods too."]}, "structures": [{"species": "ZrCl4(thf)", "spin": "singlet", "in_ωB97X-D3(BJ)": {"parts": [{"part": "Zr", "count": 1, "Hirshfeld_charge_e": 0.56}, {"part": "Cl", "count": 3, "distances_Å": {"Zr–Cl": 2.346}, "Hirshfeld_charge_e": -0.19}, {"part": "Cl", "count": 1, "distances_Å": {"Zr–Cl": 2.36}, "Hirshfeld_charge_e": -0.21}, {"part": "thf", "count": 1, "distances_Å": {"Zr–O": 2.301}, "Hirshfeld_charge_e": 0.25}], "angles_degrees": {"Cl–Zr–Cl": [97, 118, 119], "Cl–Zr–O": [81, 83, 84, 178]}, "zero_point_energy_eV": 3.413, "atoms_Å": "Zr 0.000 0.000 0.000; Cl 1.861 -0.110 1.425; Cl -1.056 -2.029 -0.580; Cl 1.170 0.285 -2.003; Cl -1.251 1.985 -0.100; C -3.152 -1.328 2.814; C -2.021 -1.466 3.834; C -0.786 -1.279 2.968; O -1.195 -0.332 1.938; C -2.649 -0.205 1.920; H -4.125 -1.088 3.266; H -3.260 -2.256 2.231; H -2.083 -0.671 4.594; H -2.016 -2.436 4.351; H -0.485 -2.214 2.468; H 0.079 -0.848 3.486; H -2.893 0.797 2.304; H -2.990 -0.284 0.879"}}, {"species": "ZrCl4(thf)⁺", "spin": "doublet", "⟨S²⟩_in_ωB97M-V": 0.76, "starts_relaxed": {"by the learned potential": 22, "by DFT": 3}, "in_ωB97X-D3(BJ)": {"parts": [{"part": "Zr", "count": 1, "Hirshfeld_charge_e": 0.65, "Hirshfeld_spin": 0.01}, {"part": "Cl", "count": 1, "distances_Å": {"Zr–Cl": 2.466}, "Hirshfeld_charge_e": 0.01, "Hirshfeld_spin": 0.46}, {"part": "Cl", "count": 2, "distances_Å": {"Zr–Cl": 2.285}, "Hirshfeld_charge_e": -0.09, "Hirshfeld_spin": 0.0}, {"part": "Cl", "count": 1, "distances_Å": {"Zr–Cl": 2.47}, "Hirshfeld_charge_e": 0.07, "Hirshfeld_spin": 0.53}, {"part": "thf", "count": 1, "distances_Å": {"Zr–O": 2.121}, "Hirshfeld_charge_e": 0.46, "Hirshfeld_spin": 0.0}], "angles_degrees": {"Cl–Zr–Cl": [63, 101, 115, 122], "Cl–Zr–O": [85, 96, 97, 148]}, "zero_point_energy_eV": 3.403, "atoms_Å": "Zr 0.000 0.000 0.000; Cl 0.190 -1.923 1.531; Cl 0.703 2.097 0.574; Cl -0.611 -0.235 -2.190; Cl 2.144 -1.227 0.017; C -3.886 0.828 1.985; C -4.128 -0.561 1.387; C -3.106 -0.636 0.267; O -1.972 0.191 0.759; C -2.373 0.941 1.978; H -4.290 0.933 3.001; H -4.332 1.612 1.355; H -3.943 -1.348 2.135; H -5.149 -0.690 1.002; H -3.442 -0.170 -0.670; H -2.717 -1.645 0.068; H -1.900 0.437 2.834; H -1.979 1.959 1.868"}}, {"species": "ZrCl4(thf)⁻", "spin": "doublet", "⟨S²⟩_in_ωB97M-V": 0.75, "starts_relaxed": {"by the learned potential": 22, "by DFT": 3}, "in_ωB97X-D3(BJ)": {"parts": [{"part": "Zr", "count": 1, "Hirshfeld_charge_e": 0.33, "Hirshfeld_spin": 0.79}, {"part": "Cl", "count": 2, "distances_Å": {"Zr–Cl": 2.453}, "Hirshfeld_charge_e": -0.34, "Hirshfeld_spin": 0.04}, {"part": "Cl", "count": 1, "distances_Å": {"Zr–Cl": 2.472}, "Hirshfeld_charge_e": -0.33, "Hirshfeld_spin": 0.02}, {"part": "Cl", "count": 1, "distances_Å": {"Zr–Cl": 2.455}, "Hirshfeld_charge_e": -0.38, "Hirshfeld_spin": 0.05}, {"part": "thf", "count": 1, "distances_Å": {"Zr–O": 2.363}, "Hirshfeld_charge_e": 0.07, "Hirshfeld_spin": 0.04}], "angles_degrees": {"Cl–Zr–Cl": [94, 98, 104, 110, 115, 128], "Cl–Zr–O": [79, 81, 83, 173]}, "zero_point_energy_eV": 3.373, "atoms_Å": "Zr 0.000 0.000 0.000; Cl 2.143 0.460 1.101; Cl -1.365 -2.057 0.139; Cl 0.850 -0.490 -2.251; Cl -1.290 2.079 -0.270; C -2.632 -0.613 3.504; C -1.336 -0.742 4.309; C -0.283 -0.684 3.207; O -0.839 0.187 2.201; C -2.247 0.404 2.437; H -3.495 -0.283 4.105; H -2.880 -1.575 3.027; H -1.223 0.110 5.002; H -1.272 -1.672 4.894; H -0.121 -1.674 2.750; H 0.685 -0.265 3.511; H -2.378 1.445 2.775; H -2.779 0.273 1.486"}}], "notes_on_the_results": {"doubts": ["The methods disagree on the spin of ZrCl3(thf)⁻: the triplet is lower in PBE0-D3(BJ), by up to 0.03 eV. The relaxed ZrCl3(thf)⁻ is taken as the singlet in every method.", "In ωB97M-V, ZrCl3(thf)⁻ is a mixture of spins (⟨S²⟩ is 0.30, against 0.00 for a pure singlet), and no energy is corrected for that."]}, "run_times": ["ωB97X-D3(BJ) relaxations of a neutral species, with its vibrations, and its single points in four functionals and with spin–orbit coupling, and its ions at that structure, its Hartree–Fock orbitals and its dipole in small fields, in PySCF (18 atoms): 1,494 s on 16 vCPUs (AMD EPYC).", "search over the ions' shapes, conformers and spins, with the learned potential OrbMol-v2, 4 runs (5 to 18 atoms): 18 to 76 s each on 4 vCPUs (AMD EPYC).", "ωB97X-D3(BJ) relaxations of a cation, with its vibrations, and its single points in four functionals and with spin–orbit coupling, in PySCF (18 atoms): 1,550 s on 16 vCPUs (Intel Xeon).", "ωB97X-D3(BJ) relaxations of an anion, with its vibrations, and its single points in four functionals and with spin–orbit coupling, in PySCF (18 atoms): 2,519 s on 16 vCPUs (Intel Xeon).", "search over shapes, conformers and spins, with the learned potential OrbMol-v2 (17 atoms): 38 s on 4 vCPUs (Intel Xeon).", "ωB97X-D3(BJ) relaxations of a neutral species, with its vibrations, and its single points in four functionals and with spin–orbit coupling, and its ions at that structure, its Hartree–Fock orbitals and its dipole in small fields, in PySCF, 2 runs (5 to 17 atoms): 397 to 2,809 s each on 8 vCPUs (AMD EPYC).", "ωB97X-D3(BJ) relaxations of a cation, with its vibrations, and its single points in four functionals and with spin–orbit coupling, in PySCF, 2 runs (5 to 17 atoms): 734 to 986 s each on 8 vCPUs (AMD EPYC).", "ωB97X-D3(BJ) relaxations of an anion, with its vibrations, and its single points in four functionals and with spin–orbit coupling, in PySCF, 2 runs (5 to 17 atoms): 540 to 3,726 s each on 8 vCPUs (AMD EPYC).", "ωB97X-D3(BJ) relaxations of a neutral species, with its vibrations, and its single points in four functionals and with spin–orbit coupling, and its ions at that structure, its Hartree–Fock orbitals and its dipole in small fields, in PySCF, 2 runs (1 to 13 atoms): 20 to 278 s each on 4 vCPUs (AMD EPYC).", "ωB97X-D3(BJ) relaxations of a cation, with its vibrations, and its single points in four functionals and with spin–orbit coupling, in PySCF, 2 runs (1 to 13 atoms): 14 to 252 s each on 4 vCPUs (AMD EPYC).", "ωB97X-D3(BJ) relaxations of an anion, with its vibrations, and its single points in four functionals and with spin–orbit coupling, in PySCF (1 atoms): 13 s on 4 vCPUs (AMD EPYC).", "ωB97X-D3(BJ) relaxations of an anion, in PySCF (13 atoms): 40 s on 4 vCPUs (Intel Xeon)."]}